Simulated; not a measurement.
{"formula": "Bi25O35(AsO4)", "space_group": "P1", "property": "electric field gradients and quadrupole couplings", "method": {"name": "r²SCAN", "program": "dft", "known_error": "In our tests on 74 crystals, 83 quadrupole couplings of various elements lay typically 10% from the measured ones, and within 25% four times in five, though small ones can be far off."}, "notes": ["The gradients are for atoms at rest. Vzz is the tensor's principal value of largest size. A coupling is the size of eQVzz/h, for the isotope's tabulated quadrupole moment Q (Stone, IAEA, INDC(NDS)-0833, 2021, and for Bi arXiv:2503.19488). A site's number counts its element's sites in the structure's order. The gradients are calculated with harder PAW data than usual, which can change the gradients at elements other than Bi by about a tenth.", "Spin–orbit coupling is left out, which can move the gradients at and beside Bi. In our tests it moved some heavy elements' by next to nothing, and Bi's in Bi₂Se₃ by over half."], "caution": "Some of these results are doubtful; see the notes after them.", "structure": {"cell": {"a": 8.931, "b": 8.943, "c": 14.492, "alpha": 90.3, "beta": 90.35, "gamma": 109.74}, "sites": [["Bi", "1a", 0, 0, 0], ["Bi", "1a", 0.0009, 0.6707, 0.5268], ["Bi", "1a", 0.0014, 0.6615, 0.1719], ["Bi", "1a", 0.0905, 0.9031, 0.7522], ["Bi", "1a", 0.1301, 0.4449, 0.356], ["Bi", "1a", 0.158, 0.1175, 0.5233], ["Bi", "1a", 0.2091, 0.061, 0.2706], ["Bi", "1a", 0.237, 0.732, 0.9466], ["Bi", "1a", 0.249, 0.4078, 0.1135], ["Bi", "1a", 0.2838, 0.311, 0.8538], ["Bi", "1a", 0.3354, 0.6497, 0.6956], ["Bi", "1a", 0.4043, 0.8632, 0.4249], ["Bi", "1a", 0.4687, 0.8323, 0.1752], ["Bi", "1a", 0.4882, 0.4921, 0.4983], ["Bi", "1a", 0.492, 0.1656, 0.0216], ["Bi", "1a", 0.5034, 0.1713, 0.676], ["Bi", "1a", 0.5891, 0.3891, 0.2516], ["Bi", "1a", 0.6365, 0.9431, 0.8513], ["Bi", "1a", 0.659, 0.6256, 0.0187], ["Bi", "1a", 0.7097, 0.5691, 0.7732], ["Bi", "1a", 0.7291, 0.2346, 0.4512], ["Bi", "1a", 0.78, 0.7983, 0.3447], ["Bi", "1a", 0.8422, 0.1544, 0.1894], ["Bi", "1a", 0.9035, 0.3639, 0.9318], ["Bi", "1a", 0.9551, 0.3203, 0.6773], ["As", "1a", 0.7331, 0.8954, 0.5987], ["O", "1a", 0.0065, 0.3695, 0.0954], ["O", "1a", 0.0289, 0.5758, 0.6548], ["O", "1a", 0.0349, 0.1968, 0.9001], ["O", "1a", 0.0447, 0.203, 0.2846], ["O", "1a", 0.1288, 0.8928, 0.5971], ["O", "1a", 0.1682, 0.9499, 0.9166], ["O", "1a", 0.163, 0.9699, 0.41], ["O", "1a", 0.1853, 0.4618, 0.7848], ["O", "1a", 0.2282, 0.6549, 0.474], ["O", "1a", 0.2301, 0.7668, 0.0972], ["O", "1a", 0.2284, 0.1392, 0.7286], ["O", "1a", 0.2329, 0.1747, 0.0836], ["O", "1a", 0.2957, 0.3451, 0.4094], ["O", "1a", 0.297, 0.8312, 0.7736], ["O", "1a", 0.3086, 0.8246, 0.2842], ["O", "1a", 0.3177, 0.496, 0.9821], ["O", "1a", 0.414, 0.1939, 0.5434], ["O", "1a", 0.4752, 0.875, 0.9682], ["O", "1a", 0.5022, 0.4017, 0.718], ["O", "1a", 0.5226, 0.0785, 0.1541], ["O", "1a", 0.5321, 0.6924, 0.3999], ["O", "1a", 0.5343, 0.6953, 0.7938], ["O", "1a", 0.5403, 0.8881, 0.5984], ["O", "1a", 0.6037, 0.3917, 0.0965], ["O", "1a", 0.6646, 0.4465, 0.4185], ["O", "1a", 0.6613, 0.47, 0.91], ["O", "1a", 0.6798, 0.9565, 0.2856], ["O", "1a", 0.7165, 0.6338, 0.2282], ["O", "1a", 0.7298, 0.1565, 0.9758], ["O", "1a", 0.7305, 0.2887, 0.5975], ["O", "1a", 0.7387, 0.7068, 0.596], ["O", "1a", 0.7985, 0.332, 0.2729], ["O", "1a", 0.7945, 0.8418, 0.9093], ["O", "1a", 0.8059, 0.3306, 0.7859], ["O", "1a", 0.8244, 0.9933, 0.5029], ["O", "1a", 0.8282, 0.9913, 0.6947], ["O", "1a", 0.9113, 0.6856, 0.0409], ["O", "1a", 0.974, 0.3699, 0.468], ["O", "1a", 0.9966, 0.8919, 0.2189]], "relaxed_in": "r²SCAN", "starting_structure": "a guess, made by putting other elements into another crystal's structure, and relaxing or resizing it with learned potentials"}, "values": {"sites": {"Bi1": {"Vzz_1e21_V_per_m2": -65.4, "asymmetry": 0.11, "Vzz_axis": "at 16° to its shortest bond (to O)", "isotope": "209Bi", "quadrupole_coupling_size_MHz": 667, "highest_NQR_line_MHz": 111}, "Bi2": {"Vzz_1e21_V_per_m2": -61.1, "asymmetry": 0.1, "Vzz_axis": "at 27° to its shortest bond (to O)", "isotope": "209Bi", "quadrupole_coupling_size_MHz": 624, "highest_NQR_line_MHz": 104}, "Bi3": {"Vzz_1e21_V_per_m2": -58.5, "asymmetry": 0.31, "Vzz_axis": "at 26° to its shortest bond (to O)", "isotope": "209Bi", "quadrupole_coupling_size_MHz": 597, "highest_NQR_line_MHz": 98.6}, "Bi4": {"Vzz_1e21_V_per_m2": -62.7, "asymmetry": 0.36, "Vzz_axis": "at 25° to its shortest bond (to O)", "isotope": "209Bi", "quadrupole_coupling_size_MHz": 639, "highest_NQR_line_MHz": 105}, "Bi5": {"Vzz_1e21_V_per_m2": -55.6, "asymmetry": 0.75, "Vzz_axis": "at 49° to its shortest bond (to O)", "isotope": "209Bi", "quadrupole_coupling_size_MHz": 567, "highest_NQR_line_MHz": 90.2}, "Bi6": {"Vzz_1e21_V_per_m2": -56.2, "asymmetry": 0.32, "Vzz_axis": "at 30° to its shortest bond (to O)", "isotope": "209Bi", "quadrupole_coupling_size_MHz": 574, "highest_NQR_line_MHz": 94.8}, "Bi7": {"Vzz_1e21_V_per_m2": -58.0, "asymmetry": 0.33, "Vzz_axis": "at 25° to its shortest bond (to O)", "isotope": "209Bi", "quadrupole_coupling_size_MHz": 592, "highest_NQR_line_MHz": 97.8}, "Bi8": {"Vzz_1e21_V_per_m2": -57.4, "asymmetry": 0.07, "Vzz_axis": "at 19° to its shortest bond (to O)", "isotope": "209Bi", "quadrupole_coupling_size_MHz": 585, "highest_NQR_line_MHz": 97.5}, "Bi9": {"Vzz_1e21_V_per_m2": -50.3, "asymmetry": 0.08, "Vzz_axis": "at 58° to its shortest bond (to O)", "isotope": "209Bi", "quadrupole_coupling_size_MHz": 513, "highest_NQR_line_MHz": 85.5}, "Bi10": {"Vzz_1e21_V_per_m2": -61.0, "asymmetry": 0.1, "Vzz_axis": "at 17° to its shortest bond (to O)", "isotope": "209Bi", "quadrupole_coupling_size_MHz": 623, "highest_NQR_line_MHz": 104}, "Bi11": {"Vzz_1e21_V_per_m2": -58.9, "asymmetry": 0.14, "Vzz_axis": "at 28° to its shortest bond (to O)", "isotope": "209Bi", "quadrupole_coupling_size_MHz": 601, "highest_NQR_line_MHz": 100}, "Bi12": {"Vzz_1e21_V_per_m2": -56.1, "asymmetry": 0.34, "Vzz_axis": "at 28° to its shortest bond (to O)", "isotope": "209Bi", "quadrupole_coupling_size_MHz": 572, "highest_NQR_line_MHz": 94.5}, "Bi13": {"Vzz_1e21_V_per_m2": -52.5, "asymmetry": 0.85, "Vzz_axis": "at 50° to its shortest bond (to O)", "isotope": "209Bi", "quadrupole_coupling_size_MHz": 536, "highest_NQR_line_MHz": 83.9}, "Bi14": {"Vzz_1e21_V_per_m2": -56.6, "asymmetry": 0.34, "Vzz_axis": "at 26° to its shortest bond (to O)", "isotope": "209Bi", "quadrupole_coupling_size_MHz": 577, "highest_NQR_line_MHz": 95.3}, "Bi15": {"Vzz_1e21_V_per_m2": -51.6, "asymmetry": 0.07, "Vzz_axis": "at 21° to its shortest bond (to O)", "isotope": "209Bi", "quadrupole_coupling_size_MHz": 527, "highest_NQR_line_MHz": 87.8}, "Bi16": {"Vzz_1e21_V_per_m2": -54.6, "asymmetry": 0.44, "Vzz_axis": "at 33° to its shortest bond (to O)", "isotope": "209Bi", "quadrupole_coupling_size_MHz": 557, "highest_NQR_line_MHz": 91.4}, "Bi17": {"Vzz_1e21_V_per_m2": -53.1, "asymmetry": 0.85, "Vzz_axis": "at 52° to its shortest bond (to O)", "isotope": "209Bi", "quadrupole_coupling_size_MHz": 542, "highest_NQR_line_MHz": 84.8}, "Bi18": {"Vzz_1e21_V_per_m2": -62.5, "asymmetry": 0.3, "Vzz_axis": "at 25° to its shortest bond (to O)", "isotope": "209Bi", "quadrupole_coupling_size_MHz": 638, "highest_NQR_line_MHz": 106}, "Bi19": {"Vzz_1e21_V_per_m2": -58.7, "asymmetry": 0.47, "Vzz_axis": "at 29° to its shortest bond (to O)", "isotope": "209Bi", "quadrupole_coupling_size_MHz": 599, "highest_NQR_line_MHz": 97.9}, "Bi20": {"Vzz_1e21_V_per_m2": -56.2, "asymmetry": 0.4, "Vzz_axis": "at 31° to its shortest bond (to O)", "isotope": "209Bi", "quadrupole_coupling_size_MHz": 574, "highest_NQR_line_MHz": 94.3}, "Bi21": {"Vzz_1e21_V_per_m2": -56.9, "asymmetry": 0.05, "Vzz_axis": "at 31° to its shortest bond (to O)", "isotope": "209Bi", "quadrupole_coupling_size_MHz": 580, "highest_NQR_line_MHz": 96.7}, "Bi22": {"Vzz_1e21_V_per_m2": -60.7, "asymmetry": 0.39, "Vzz_axis": "at 26° to its shortest bond (to O)", "isotope": "209Bi", "quadrupole_coupling_size_MHz": 620, "highest_NQR_line_MHz": 102}, "Bi23": {"Vzz_1e21_V_per_m2": -56.5, "asymmetry": 0.15, "Vzz_axis": "at 19° to its shortest bond (to O)", "isotope": "209Bi", "quadrupole_coupling_size_MHz": 576, "highest_NQR_line_MHz": 95.9}, "Bi24": {"Vzz_1e21_V_per_m2": -65.7, "asymmetry": 0.17, "Vzz_axis": "at 17° to its shortest bond (to O)", "isotope": "209Bi", "quadrupole_coupling_size_MHz": 671, "highest_NQR_line_MHz": 112}, "Bi25": {"Vzz_1e21_V_per_m2": -62.7, "asymmetry": 0.28, "Vzz_axis": "at 25° to its shortest bond (to O)", "isotope": "209Bi", "quadrupole_coupling_size_MHz": 640, "highest_NQR_line_MHz": 106}, "As": {"Vzz_1e21_V_per_m2": -1.09, "asymmetry": 0.4, "isotope": "75As", "quadrupole_coupling_size_MHz": 8.21, "highest_NQR_line_MHz": 4.21}, "O1": {"Vzz_1e21_V_per_m2": 6.49, "asymmetry": 0.46, "isotope": "17O", "quadrupole_coupling_size_MHz": 4.02, "highest_NQR_line_MHz": 1.16}, "O2": {"Vzz_1e21_V_per_m2": 6.37, "asymmetry": 0.74, "isotope": "17O", "quadrupole_coupling_size_MHz": 3.94, "highest_NQR_line_MHz": 1.09}, "O3": {"Vzz_1e21_V_per_m2": -6.7, "asymmetry": 0.08, "isotope": "17O", "quadrupole_coupling_size_MHz": 4.15, "highest_NQR_line_MHz": 1.24}, "O4": {"Vzz_1e21_V_per_m2": -6.19, "asymmetry": 0.28, "isotope": "17O", "quadrupole_coupling_size_MHz": 3.83, "highest_NQR_line_MHz": 1.13}, "O5": {"Vzz_1e21_V_per_m2": -6.32, "asymmetry": 0.39, "isotope": "17O", "quadrupole_coupling_size_MHz": 3.92, "highest_NQR_line_MHz": 1.14}, "O6": {"Vzz_1e21_V_per_m2": 5.59, "asymmetry": 0.95, "isotope": "17O", "quadrupole_coupling_size_MHz": 3.46, "highest_NQR_line_MHz": 0.922}, "O7": {"Vzz_1e21_V_per_m2": 6.22, "asymmetry": 0.77, "isotope": "17O", "quadrupole_coupling_size_MHz": 3.85, "highest_NQR_line_MHz": 1.06}, "O8": {"Vzz_1e21_V_per_m2": 6.03, "asymmetry": 0.96, "isotope": "17O", "quadrupole_coupling_size_MHz": 3.73, "highest_NQR_line_MHz": 0.994}, "O9": {"Vzz_1e21_V_per_m2": 5.39, "asymmetry": 0.99, "isotope": "17O", "quadrupole_coupling_size_MHz": 3.34, "highest_NQR_line_MHz": 0.885}, "O10": {"Vzz_1e21_V_per_m2": -5.97, "asymmetry": 0.29, "isotope": "17O", "quadrupole_coupling_size_MHz": 3.7, "highest_NQR_line_MHz": 1.09}, "O11": {"Vzz_1e21_V_per_m2": 5.61, "asymmetry": 0.78, "isotope": "17O", "quadrupole_coupling_size_MHz": 3.47, "highest_NQR_line_MHz": 0.953}, "O12": {"Vzz_1e21_V_per_m2": 6.85, "asymmetry": 0.32, "isotope": "17O", "quadrupole_coupling_size_MHz": 4.24, "highest_NQR_line_MHz": 1.25}, "O13": {"Vzz_1e21_V_per_m2": 5.7, "asymmetry": 0.8, "isotope": "17O", "quadrupole_coupling_size_MHz": 3.53, "highest_NQR_line_MHz": 0.964}, "O14": {"Vzz_1e21_V_per_m2": 6.43, "asymmetry": 0.72, "isotope": "17O", "quadrupole_coupling_size_MHz": 3.98, "highest_NQR_line_MHz": 1.1}, "O15": {"Vzz_1e21_V_per_m2": 5.49, "asymmetry": 0.86, "isotope": "17O", "quadrupole_coupling_size_MHz": 3.4, "highest_NQR_line_MHz": 0.92}, "O16": {"Vzz_1e21_V_per_m2": 6.87, "asymmetry": 0.42, "isotope": "17O", "quadrupole_coupling_size_MHz": 4.26, "highest_NQR_line_MHz": 1.24}, "O17": {"Vzz_1e21_V_per_m2": 5.6, "asymmetry": 0.9, "isotope": "17O", "quadrupole_coupling_size_MHz": 3.47, "highest_NQR_line_MHz": 0.933}, "O18": {"Vzz_1e21_V_per_m2": 5.99, "asymmetry": 0.9, "isotope": "17O", "quadrupole_coupling_size_MHz": 3.71, "highest_NQR_line_MHz": 0.998}, "O19": {"Vzz_1e21_V_per_m2": 6.14, "asymmetry": 0.81, "isotope": "17O", "quadrupole_coupling_size_MHz": 3.8, "highest_NQR_line_MHz": 1.04}, "O20": {"Vzz_1e21_V_per_m2": 6.75, "asymmetry": 0.93, "isotope": "17O", "quadrupole_coupling_size_MHz": 4.18, "highest_NQR_line_MHz": 1.12}, "O21": {"Vzz_1e21_V_per_m2": -6.56, "asymmetry": 0.1, "isotope": "17O", "quadrupole_coupling_size_MHz": 4.06, "highest_NQR_line_MHz": 1.22}, "O22": {"Vzz_1e21_V_per_m2": -6.45, "asymmetry": 0.21, "isotope": "17O", "quadrupole_coupling_size_MHz": 3.99, "highest_NQR_line_MHz": 1.19}, "O23": {"Vzz_1e21_V_per_m2": 11.6, "asymmetry": 0.04, "isotope": "17O", "quadrupole_coupling_size_MHz": 7.21, "highest_NQR_line_MHz": 2.16}, "O24": {"Vzz_1e21_V_per_m2": -6.01, "asymmetry": 0.21, "isotope": "17O", "quadrupole_coupling_size_MHz": 3.72, "highest_NQR_line_MHz": 1.11}, "O25": {"Vzz_1e21_V_per_m2": 5.77, "asymmetry": 0.89, "isotope": "17O", "quadrupole_coupling_size_MHz": 3.57, "highest_NQR_line_MHz": 0.962}, "O26": {"Vzz_1e21_V_per_m2": 5.76, "asymmetry": 0.96, "isotope": "17O", "quadrupole_coupling_size_MHz": 3.56, "highest_NQR_line_MHz": 0.948}, "O27": {"Vzz_1e21_V_per_m2": 5.54, "asymmetry": 0.74, "isotope": "17O", "quadrupole_coupling_size_MHz": 3.43, "highest_NQR_line_MHz": 0.948}, "O28": {"Vzz_1e21_V_per_m2": 5.61, "asymmetry": 0.82, "isotope": "17O", "quadrupole_coupling_size_MHz": 3.47, "highest_NQR_line_MHz": 0.946}, "O29": {"Vzz_1e21_V_per_m2": 5.96, "asymmetry": 0.85, "isotope": "17O", "quadrupole_coupling_size_MHz": 3.69, "highest_NQR_line_MHz": 1.0}, "O30": {"Vzz_1e21_V_per_m2": -6.33, "asymmetry": 0.35, "isotope": "17O", "quadrupole_coupling_size_MHz": 3.92, "highest_NQR_line_MHz": 1.15}, "O31": {"Vzz_1e21_V_per_m2": 11.6, "asymmetry": 0.06, "isotope": "17O", "quadrupole_coupling_size_MHz": 7.16, "highest_NQR_line_MHz": 2.15}, "O32": {"Vzz_1e21_V_per_m2": 6.88, "asymmetry": 0.92, "isotope": "17O", "quadrupole_coupling_size_MHz": 4.26, "highest_NQR_line_MHz": 1.14}, "O33": {"Vzz_1e21_V_per_m2": 5.48, "asymmetry": 0.85, "isotope": "17O", "quadrupole_coupling_size_MHz": 3.39, "highest_NQR_line_MHz": 0.92}, "O34": {"Vzz_1e21_V_per_m2": 5.69, "asymmetry": 0.83, "isotope": "17O", "quadrupole_coupling_size_MHz": 3.52, "highest_NQR_line_MHz": 0.959}, "O35": {"Vzz_1e21_V_per_m2": 11.5, "asymmetry": 0.08, "isotope": "17O", "quadrupole_coupling_size_MHz": 7.12, "highest_NQR_line_MHz": 2.13}, "O36": {"Vzz_1e21_V_per_m2": 11.9, "asymmetry": 0.01, "isotope": "17O", "quadrupole_coupling_size_MHz": 7.36, "highest_NQR_line_MHz": 2.21}, "O37": {"Vzz_1e21_V_per_m2": 6.32, "asymmetry": 0.85, "isotope": "17O", "quadrupole_coupling_size_MHz": 3.91, "highest_NQR_line_MHz": 1.06}, "O38": {"Vzz_1e21_V_per_m2": 7.36, "asymmetry": 0.72, "isotope": "17O", "quadrupole_coupling_size_MHz": 4.56, "highest_NQR_line_MHz": 1.26}, "O39": {"Vzz_1e21_V_per_m2": 5.71, "asymmetry": 0.97, "isotope": "17O", "quadrupole_coupling_size_MHz": 3.53, "highest_NQR_line_MHz": 0.939}}}, "ground_state": {"method": "r²SCAN", "program": "dft", "energy_above_hull_meV_per_atom": 30, "magnetic_order": "none"}, "notes_on_the_results": {"notes": ["By Löwdin's projections, Bi1's p orbital along the axis of Vzz holds 0.70 electrons, and the two across it 0.53 each on average; Bi24's p orbital along the axis of Vzz holds 0.69 electrons, and the two across it 0.53 each on average; Bi25's p orbital along the axis of Vzz holds 0.70 electrons, and the two across it 0.53 each on average. These counts move charge from anions to cations, so they compare only between sites with like neighbours, and to about 0.03 electron. In our tests an imbalance of under 0.2 electron followed the gradient poorly.", "At As, O1, O2, O3, O4, O5, O6, O7, O8, O9, O10, O11, O12, O13, O14, O15, O16, O17, O18, O19, O20, O21, O22, O23, O24, O25, O26, O27, O28, O29, O30, O31, O32, O33, O34, O35, O36, O37, O38 and O39, a coarser mesh of k-points may change the gradient by up to a quarter, or by 0.04 × 10²¹ V/m² where it is small.", "Where the asymmetry is near 1, Vzz's sign and axis say little.", "The remaining notes are on the crystal's structure and ground state.", "The ground state's Fermi level lies about 0.3 eV above a gap of about 2.8 eV, with 2 electrons between them for every 65 atoms. A functional without exact exchange, or a high symmetry, can spread out a carrier that the real crystal traps."]}, "run_times": {"this_property": ["r²SCAN single point with electric field gradients (65 atoms, 100 k-points, 800 eV cutoff): 22 min on 32 vCPUs (Intel Xeon).", "r²SCAN single point with electric field gradients (65 atoms, 60 k-points, 800 eV cutoff): 29 min on 16 vCPUs (Intel Xeon).", "r²SCAN single point (65 atoms, 90 k-points): 10 min on 16 vCPUs (Intel Xeon).", "Together these used 22 vCPU-hours."]}}